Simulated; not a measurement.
{"formula": "HfNiP", "space_group": "P6_3/mmc", "property": "plasma frequency and Fermi velocity", "method": {"name": "r²SCAN", "program": "The DFT code and BoltzTraP2 26.3.1", "known_error": "In our tests on 28 metals, its plasma frequencies missed the measured ones by 13% in the median and were mostly too high, most of all in the magnets Fe and FeSn, at 1.7 and 2.6 times the measured."}, "notes": ["BoltzTraP2 interpolated the bands from 1575 irreducible k-points. The sums over the Fermi surface are at 300 K, without spin–orbit coupling. The plasma frequency is Drude's, unscreened. All electrons are taken to have one mean free path λ, which isn't calculated. Correlations that make electrons heavier are left out."], "structure": {"cell": {"a": 3.708, "c": 14.448}, "sites": [["Hf", "2a", 0, 0, 0], ["Hf", "2b", 0, 0, 0.25], ["Ni", "4f", "1/3", "2/3", 0.1234], ["P", "4f", "1/3", "2/3", 0.6265]], "relaxed_in": "r²SCAN", "starting_structure": "a calculated one from the Alexandria database"}, "values": {"plasma_frequency_eV": 3.94, "rms_fermi_velocity_1e5_m_per_s": 4.06, "resistivity_times_mean_free_path_1e-16_ohm_m2": 14.0, "lowest_plasma_frequency_eV": 3.91, "highest_plasma_frequency_eV": 3.99, "resistivity_times_mean_free_path_along_best_axis_1e-16_ohm_m2": 13.4, "resistivity_times_mean_free_path_along_worst_axis_1e-16_ohm_m2": 14.3}, "ground_state": {"method": "r²SCAN", "program": "dft", "energy_above_hull_meV_per_atom": 0, "magnetic_order": "none"}, "notes_on_the_results": {"notes": ["The plasma frequency is 3.91 eV in the ab plane and 3.99 along c, with a root mean square of 3.94. On their own k-mesh, these sums have 0.52 states per eV and atom at the Fermi level.", "The resistivity times λ is 14.3 × 10⁻¹⁶ Ω m² in the ab plane and 13.4 along c, with a harmonic mean of 14.0."]}, "run_times": {"this_property": ["r²SCAN single point with band energies (12 atoms, 363 k-points, bands at 63 k-points): 16 s on 4 vCPUs (Intel Xeon).", "r²SCAN single point with band energies, 9 runs (12 atoms, 363 k-points): from 11 s (bands at 108 k-points) to 32 s (bands at 320 k-points) on 16 vCPUs (Intel Xeon), summing to 3.2 min.", "BoltzTraP2, band interpolation and Boltzmann transport, 5 runs (12 atoms, 10 bands): from 6 s (108 irreducible k-points) to 27 s (1,575 irreducible k-points) on 4 vCPUs (Intel Xeon), summing to 55 s.", "Together these used 56 vCPU-minutes."]}}